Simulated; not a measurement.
{"formula": "BaCoN", "space_group": "Pnma", "property": "band gap", "method": {"name": "HSE06, without phonons or spin–orbit coupling", "program": "dft", "known_error": "In our tests on 44 magnetic insulators of 3d metals, HSE06 missed the measured gap, mostly an edge of absorption, by 0.7 eV on average, and was usually too wide."}, "notes": ["HSE06 can open a false gap in a magnetic chalcogenide, pnictide or intermetallic compound of V, Cr, Fe, Co or Ni that is really a metal, or make a real gap far too wide: in one of our tests three times the measured one.", "The remaining notes are on the crystal's structure and ground state.", "r²SCAN can choose the wrong magnetic order, or give one to a crystal that really has none."], "caution": "The crystal's structure or ground state is in some doubt; see the notes after the results.", "values": {"band_gap_eV": 0.9, "gap_type": "direct", "valence_top_at": "Γ", "conduction_bottom_at": "Γ", "least_direct_gap_eV": 0.9}, "structure": {"cell": {"a": 9.59, "b": 23.654, "c": 5.475}, "sites": [["Ba", "4c", -0.0021, 0.25, 0.0018], ["Ba", "8d", 0.1594, 0.5492, 0.4946], ["Ba", "8d", 0.169, 0.1515, 0.4595], ["Co", "4a", 0, 0, 0], ["Co", "8d", 0.0079, 0.6033, 0.0395], ["Co", "8d", 0.1557, 0.6984, 0.4626], ["N", "4c", 0.2717, 0.25, 0.1694], ["N", "8d", 0.0693, 0.0576, 0.1834], ["N", "8d", 0.0834, 0.6493, 0.2559]], "relaxed_in": "r²SCAN", "starting_structure": "a calculated one from the Materials Project"}, "ground_state": {"method": "r²SCAN", "program": "dft", "energy_above_hull_meV_per_atom": 0, "band_gap_eV": 0.2, "magnetic_order": "antiferromagnetic"}, "notes_on_the_results": {"notes": ["The remaining notes are on the crystal's structure and ground state.", "Calculated moments can open a gap as narrow as this crystal's in one that is really a metal, as r²SCAN's do in TaSe₂, though a real gap may also be wider."]}, "run_times": {"this_property": ["HSE06 single point with band energies, 3 runs (60 atoms, 6 k-points, spin-polarised): from 3.0 min (bands at 1 k-point) to 4.9 min (bands at 7 k-points) on 32 vCPUs, summing to 11 min.", "PBEsol+U single point, 2 runs (60 atoms, 4 k-points, spin-polarised): 40 to 56 s each on 4 vCPUs (Intel Xeon 6975P-C).", "PBEsol+U search for the lowest filling of the orbitals (60 atoms, 4 k-points, spin-polarised, light settings): 3.3 min on 16 vCPUs (AMD EPYC).", "Together these used 6.9 vCPU-hours."]}}